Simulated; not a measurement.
{"formula": "CrFe2Ir", "space_group": "I4/mmm", "property": "Mössbauer parameters", "of": {"nucleus": "193Ir"}, "method": {"name": "r²SCAN", "program": "dft", "known_error": "These runs use the DFT code's usual PAW data, as the ground state did."}, "notes": ["The hyperfine field rests on the calculated magnetic order, leaves out its orbital and dipolar parts, which can be as large, and isn't given as a value. It has hardly been tested at this nucleus, and may be several times off.", "Spin–orbit coupling is left out, which can move the gradients at and beside Ir. In our tests it moved some heavy elements' by next to nothing, and Bi's in Bi₂Se₃ by over half.", "The gradients are those of the magnetic state, whose order, uneven filling of the orbitals or slight distortion can give a site a gradient or an asymmetry that the structure's symmetry forbids.", "The remaining notes are on the crystal's structure and ground state.", "r²SCAN puts the magnetic metals Cr, Fe and Co too low in energy beside many of their compounds, so one that has been made can seem unstable, most of all where that element is among its competing phases.", "r²SCAN can give a metal moments that are too large, or that the real one lacks, and can choose the wrong order."], "structure": {"cell": {"a": 3.732, "c": 7.475}, "sites": [["Cr", "2a", 0, 0, 0], ["Fe", "4d", 0, 0.5, 0.25], ["Ir", "2b", 0, 0, 0.5]], "relaxed_in": "r²SCAN", "starting_structure": "a calculated one from the Alexandria database"}, "values": {"sites": {"Ir": {"isomer_shift_mm_per_s": 1.24, "quadrupole_splitting_mm_per_s": -2.37, "Vzz_1e21_V_per_m2": -15.4, "asymmetry": 0, "Vzz_axis": "along c", "contact_hyperfine_field_T": null}}}, "ground_state": {"method": "r²SCAN", "program": "dft", "energy_above_hull_meV_per_atom": 71, "magnetic_order": "ferrimagnetic"}, "notes_on_the_results": {"notes": ["The parameters are for atoms at rest. Velocities are for the γ ray of 73 keV. The splitting has the sign of eQVzz, for the ground level's tabulated quadrupole moment Q of +751 mb (Stone, IAEA, INDC(NDS)-0833, 2021).", "At Ir the calculation gives a contact hyperfine field of −6.2 T, counted as positive along the crystal's net spin moment.", "By Löwdin's projections in the DFT code, Ir's d orbitals hold 8.17 electrons, and dxy + dx²−y² − (dxz + dyz)/2 − dz² is −0.02, with z along the axis of Vzz. These counts move charge from anions to cations, so they compare only between sites with like neighbours, and to about 0.03 electron. A positive imbalance makes Vzz more positive, but uneven p orbitals, which aren't counted, often outweigh it.", "The isomer shift is against Ir metal, from the density at the nucleus by a straight line that is fitted to the measured shifts of 7 sites. So few sites make the known error itself unsure, and five of them are complex ions, which we calculated in salts of our own choice."]}, "run_times": {"this_property": ["r²SCAN single point with electric field gradients (4 atoms, 21,296 k-points, spin-polarised): 70 s on 16 vCPUs (Intel Xeon).", "r²SCAN single point with electric field gradients on a coarser k-mesh as a check (4 atoms, 7,776 k-points, spin-polarised): 2.5 min on 4 vCPUs (Intel Xeon).", "r²SCAN single point (4 atoms, 3,888 k-points, spin-polarised): 66 s on 4 vCPUs (AMD EPYC).", "Together these used 33 vCPU-minutes."]}}